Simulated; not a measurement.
{"formula": "Ba3CaTa2O9", "space_group": "P-3m1", "property": "Seebeck coefficient against doping and temperature", "of": {"carriers": "holes"}, "method": {"name": "Boltzmann equation at a constant relaxation time, on r²SCAN's bands with spin–orbit coupling", "program": "The DFT code and BoltzTraP2 26.3.1", "known_error": "In our only tests with gaps over 1 eV in r²SCAN, on three oxides and TiCoSb, whose gaps reach 2.2 eV, it fell short of all 14 measured coefficients, typically by a third."}, "notes": ["BoltzTraP2 interpolated the bands from 154 k-points that symmetry leaves distinct, and misses further points near the edges by about 2 meV.", "Each mass is that of one parabolic band with as many holes and the same conductivity or Seebeck coefficient.", "The values without an axis are for grains of all orientations side by side.", "While one sign of carrier conducts, the coefficient depends on how the relaxation time changes with energy, and not on its length. The second set of values has scattering in proportion to the density of states, which in doped crystals missed measurements by more, nearly always falling short, and sometimes had the wrong sign.", "Doping only moves the Fermi level in the static crystal's bands, which is crude at 10²¹ per cm³. Phonon drag and polarons are left out, and whether the crystal can be so doped or so heated isn't calculated.", "The remaining notes are on the crystal's structure and ground state.", "In a wide-gap oxide of Ti, V, Nb, Ta, Mo or W, the gap in r²SCAN is typically 0 to 15% below the measured edge of absorption, by our tests."], "caution": "Some of these results are doubtful; see the notes after them.", "values": {"net_doping_per_cm3": [1e+18, 1e+19, 1e+20, 1e+21], "seebeck_coefficient_microvolt_per_K": {"300 K": [752, 554, 357, 168], "600 K": [814, 616, 417, 219], "900 K": [846, 647, 449, 251]}, "seebeck_coefficient_with_scattering_by_density_of_states_microvolt_per_K": {"300 K": [687, 489, 297, 136], "600 K": [784, 586, 388, 197], "900 K": [825, 626, 428, 232]}, "seebeck_coefficient_by_axis_microvolt_per_K": {"a": {"300 K": [754, 556, 359, 170], "600 K": [818, 620, 422, 224], "900 K": [851, 653, 455, 256]}, "c": {"300 K": [748, 550, 353, 163], "600 K": [802, 604, 406, 206], "900 K": [830, 632, 433, 234]}}, "conductivity_over_relaxation_time_1e18_per_ohm_m_s": {"300 K": [0.012, 0.12, 1.2, 11], "600 K": [0.01, 0.1, 0.99, 9.6], "900 K": [0.0085, 0.085, 0.85, 8.2]}, "conductivity_over_relaxation_time_by_axis_1e18_per_ohm_m_s": {"a": {"300 K": [0.012, 0.12, 1.2, 12], "600 K": [0.011, 0.11, 1.1, 10], "900 K": [0.0094, 0.094, 0.94, 9.1]}, "c": {"300 K": [0.01, 0.1, 1.0, 9.9], "600 K": [0.0084, 0.084, 0.83, 7.9], "900 K": [0.0067, 0.067, 0.66, 6.3]}}, "fermi_level_below_the_valence_band_top_eV": {"300 K": [-0.15, -0.09, -0.03, 0.04], "600 K": [-0.37, -0.25, -0.13, 0.0], "900 K": [-0.6, -0.43, -0.25, -0.06]}, "conductivity_mass_in_electron_masses": {"300 K": [2.4, 2.4, 2.4, 2.5], "600 K": [2.8, 2.8, 2.8, 2.9], "900 K": [3.3, 3.3, 3.3, 3.4]}, "seebeck_mass_in_electron_masses": {"300 K": [7.4, 7.4, 7.4, 7.2], "600 K": [6.0, 6.0, 6.0, 5.7], "900 K": [5.1, 5.1, 5.1, 4.9]}, "highest_power_factor_over_relaxation_time_1e10_W_per_m_K2_s": {"300 K": 32, "600 K": 46, "900 K": 51}, "doping_at_that_power_factor_per_cm3": {"300 K": 1e+21, "600 K": 1e+21, "900 K": 1e+21}, "seebeck_coefficient_at_that_power_factor_microvolt_per_K": {"300 K": 168, "600 K": 219, "900 K": 251}, "gap_of_these_bands_eV": 3.78}, "structure": {"cell": {"a": 5.908, "c": 7.298}, "sites": [["Ba", "1a", 0, 0, 0], ["Ba", "2d", "1/3", "2/3", 0.3324], ["Ca", "1b", 0, 0, 0.5], ["Ta", "2d", "1/3", "2/3", 0.8316], ["O", "3e", 0.5, 0, 0], ["O", "6i", 0.1772, 0.8228, 0.687]], "relaxed_in": "r²SCAN", "starting_structure": "a calculated one from the Materials Project"}, "ground_state": {"method": "r²SCAN", "program": "dft", "energy_above_hull_meV_per_atom": 0, "magnetic_order": "none"}, "notes_on_the_results": {"notes": ["The bands have a gap of 3.78 eV, against a gap of 3.86 eV without spin–orbit coupling.", "Within 0.3 eV of their top, the valence bands have maxima at A (one valley, shared by 2 bands), at A (one valley, 0.02 eV lower) and at a point near k = (0, 0.11, 0.04) (one valley, 0.29 eV lower). Here k is in the reciprocal axes of the conventional cell. Valleys with a barrier of under 15 meV between them count as one.", "The highest power factor is sought among the dopings of 10¹⁷ to 10²¹ per cm³ that give the coefficient the carriers' own sign, and leave the Fermi level within 0.5 eV of the gap. At 300, 600 and 900 K it is still rising at one of those limits."]}, "run_times": {"this_property": ["r²SCAN+SOC single point with band energies, 2 runs (15 atoms, 4×4×4 k-mesh): 15 s (bands at 31 k-points) and 44 s (bands at 163 k-points) on 16 vCPUs (AMD EPYC).", "BoltzTraP2, band interpolation and Boltzmann transport (15 atoms, 15 bands, 154 irreducible k-points): 5 s on 4 vCPUs (AMD EPYC).", "BoltzTraP2, band interpolation and search for valleys (15 atoms, 15 bands, 154 irreducible k-points): 2 s on 4 vCPUs (AMD EPYC).", "Together these used 16 vCPU-minutes."]}}